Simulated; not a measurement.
{"formula": "LaScS3", "space_group": "Pnma", "property": "lattice thermal conductivity", "of": {"temperature_K": 300}, "method": {"name": "the phonons' Boltzmann equation with three-phonon, four-phonon and isotope scattering, and wave-like tunnelling between branches, on forces from r²SCAN", "program": "The DFT code, phono3py 4.13 and FourPhonon 1.3, with our own scripts for the force constants", "known_error": "In our test of r²SCAN near 300 K on 44 crystals that are bonded in three dimensions, it lay typically 13% above single crystals' measured values and 50% above polycrystals', and one in ten was off by a factor of 2."}, "notes": ["La and Sc are ordered here on sites with like surroundings, over which a real sample may mix them at random. The conductivity is the ordered model's. Scattering by disorder is left out, so the disordered alloy's may be several times lower, above all where it mixes unlike masses.", "The conductivity is a mean over directions, for the perfect lattice as it is at 0 K, whether or not that survives to this temperature.", "The force constants were fitted to the forces in 70 randomly displaced supercells, with Born charges found by perturbation theory with r²SCAN.", "The strongest bonds set the cubic forces' share, which says little of a loosely held atom.", "The carriers' medians are weighted by the heat that each mode carries, and that of the free path needn't be the product of the other two. These medians follow whichever modes still carry the heat, so more scattering can raise them.", "Branches are counted from the lowest at each wavevector.", "The phonons' mesh has 315 wavevectors, and a listed mode's share of the heat is that of all its equivalent wavevectors together. The modes nearest Γ also stand for the longer waves that the mesh misses, so their shares, and those of the lowest frequencies, depend on the mesh.", "Tunnelling between branches is in the conductivity, and is left out of the shares of the heat and of the medians.", "An element's sites are numbered in the order in which the structure lists them.", "Wavevectors q are in the reciprocal axes of the conventional cell.", "The remaining notes are on the crystal's structure and ground state.", "The gap in r²SCAN is typically 20 to 30% too narrow, by our tests."], "values": {"conductivity_W_per_m_K": 2.4, "conductivity_by_axis_W_per_m_K": {"a": 2.7, "b": 2.5, "c": 2.1}, "isotopically_pure_conductivity_W_per_m_K": 2.5, "conductivity_in_100_nm_grains_W_per_m_K": 1.8, "conductivity_by_axis_within_one_100_nm_grain_W_per_m_K": {"a": 1.9, "b": 1.9, "c": 1.5}, "frequency_below_which_heat_is_carried_in_100_nm_grains_cm-1": {"50%": 59, "90%": 240}, "percent_of_heat_by_the_lowest_three_branches_in_100_nm_grains": 50, "lattice_thermal_diffusivity_mm2_per_s": 1.5, "isochoric_heat_capacity_MJ_per_m3_K": 1.66, "heat_carriers": {"median_free_path_nm": 30, "median_speed_km_per_s": 2.5, "median_lifetime_ps": 13, "percent_of_heat_capacity_that_carries_half_the_heat": 0.57}, "frequency_below_which_heat_is_carried_cm-1": {"50%": 46, "90%": 211}, "percent_of_heat_by_frequency_cm-1": {"0 to 50": 56, "50 to 100": 18, "100 to 150": 8, "150 to 200": 7, "200 to 250": 6, "250 to 300": 3, "over 300": 2}, "percent_of_heat_by_branch": {"1": 19, "2": 20, "3": 25, "4": 4, "5": 1, "6": 1, "7 to 60": 30}, "modes_that_carry_the_most_heat": [{"branch": 3, "at": "q = (0, 0, 1/9)", "equivalent_wavevectors": 2, "frequency_cm-1": 28, "speed_km_per_s": 4.7, "lifetime_ps": 53, "percent_of_heat": 4.8}, {"branch": 3, "at": "q = (1/7, 0, 0)", "equivalent_wavevectors": 2, "frequency_cm-1": 39, "speed_km_per_s": 5.5, "lifetime_ps": 30, "percent_of_heat": 4.8}, {"branch": 3, "at": "q = (1/7, 0, 1/9)", "equivalent_wavevectors": 4, "frequency_cm-1": 49, "speed_km_per_s": 5.0, "lifetime_ps": 16, "percent_of_heat": 3.5}, {"branch": 3, "at": "q = (1/7, 1/5, 0)", "equivalent_wavevectors": 4, "frequency_cm-1": 54, "speed_km_per_s": 4.9, "lifetime_ps": 16, "percent_of_heat": 3.5}, {"branch": 3, "at": "q = (0, 1/5, 0)", "equivalent_wavevectors": 2, "frequency_cm-1": 38, "speed_km_per_s": 4.8, "lifetime_ps": 23, "percent_of_heat": 2.9}, {"branch": 3, "at": "q = (0, 1/5, 1/9)", "equivalent_wavevectors": 4, "frequency_cm-1": 45, "speed_km_per_s": 4.4, "lifetime_ps": 17, "percent_of_heat": 2.8}, {"branch": 1, "at": "q = (1/7, 0, 1/9)", "equivalent_wavevectors": 4, "frequency_cm-1": 23, "speed_km_per_s": 2.5, "lifetime_ps": 51, "percent_of_heat": 2.7}, {"branch": 2, "at": "q = (1/7, 0, 0)", "equivalent_wavevectors": 2, "frequency_cm-1": 23, "speed_km_per_s": 3.4, "lifetime_ps": 40, "percent_of_heat": 2.4}], "heat_capacity_weighted_anharmonic_linewidth_percent_of_frequency": 2.1, "cubic_forces_at_classical_thermal_displacements_percent_of_harmonic": 17, "four_phonon_percent_of_heat_carrying_phonons_scattering": 9, "tunnelling_percent_of_conductivity": 12}, "structure": {"cell": {"a": 7.205, "b": 9.639, "c": 6.588}, "sites": [["La", "4c", 0.0929, 0.25, 0.4677], ["Sc", "4a", 0, 0, 0], ["S", "4c", 0.468, 0.25, 0.6172], ["S", "8d", 0.1897, 0.558, 0.6825]], "relaxed_in": "r²SCAN", "starting_structure": "a calculated one from the Materials Project"}, "ground_state": {"method": "r²SCAN", "program": "dft", "energy_above_hull_meV_per_atom": 0, "magnetic_order": "none"}, "notes_on_the_results": {"notes": ["The conductivity would be 10% higher without four-phonon scattering, and unchanged in the relaxation-time approximation.", "Our own correction for the longest sound waves, which phono3py's mesh samples poorly, gives 15% of the conductivity.", "The grains' walls are taken to scatter every phonon. The conductivity in grains includes 0.29 W/(m K) of tunnelling, which was calculated again with the walls' scattering added to the modes' widths. The values by axis within one grain include tunnelling.", "Tunnelling isn't calculated again for the mean values without four-phonon scattering and with one isotope of each element, but is held at 0.28 W/(m K).", "By the fitted force constants, the lowest optical mode at Γ is 56 cm⁻¹, with 61% of its kinetic energy on La, 27% on S (25% on S2) and 12% on Sc; and the lowest mode of the waves that double the cell, at q = (0, 1/2, 0), is 42 cm⁻¹, moving the atoms mostly along c, with 58% of its kinetic energy on La, 29% on S (22% on S2) and 13% on Sc. A mode can be low because its atoms are heavy, so these shares needn't show which atom is held most loosely.", "A separate calculation of its harmonic spectrum, by frozen waves, found no imaginary mode at its own wavevectors."]}, "run_times": {"this_property": ["Drawing of randomly displaced supercells: 2 s on 4 vCPUs (Intel Xeon).", "r²SCAN single point, 55 runs: from 15 s (60 atoms, 6 k-points) to 96 s (100 atoms, 12 k-points) on 16 vCPUs, summing to 30 min.", "r²SCAN single point, 19 runs: from 31 s to 1.9 min (both of those: 80 atoms, 4 k-points) on 4 vCPUs, summing to 25 min.", "r²SCAN DFPT permittivity and Born charges with their ground state (20 atoms, 36 k-points, further k-points of its own for the field's response): 4 s on one H100 GPU.", "phono3py and FourPhonon, phonon Boltzmann transport with three-phonon scattering and randomly sampled four-phonon processes, after a fit of force constants to given forces (20 atoms, 315 three-phonon q-points): 4.5 min on 16 vCPUs (AMD EPYC).", "Together these used 11 vCPU-hours and 4 s of an H100."]}}